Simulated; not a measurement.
{"formula": "Sr3Ca3SnS8", "space_group": "R-3m", "property": "Bader charges", "method": {"name": "r²SCAN+rVV10, with Bader's analysis of the density", "program": "our DFT code", "known_error": "In our tests on over 100 crystals, our DFT code's and VASP's mean charges of an element differed by 0.01 e in the median, and by about 0.3 e at most, in perchlorates, where our DFT code's match a calculation with all the electrons."}, "notes": ["Sites are numbered by element in the order of the structure's list, and are given only where an element's atoms differ by 0.05 e or more.", "A Bader charge is not an oxidation state: in a salt it's usually smaller, and in an alloy it also counts how the atoms share the space.", "Our own script averages the atoms' charges, and gives any maximum of the density on a bond between two like atoms of a non-metal or metalloid to those atoms.", "The values leave out spin–orbit coupling.", "The remaining notes are on the crystal's structure and ground state.", "The gap in r²SCAN+rVV10 is typically 20 to 30% too narrow, by our tests."], "values": {"mean_charges_e": {"Sr": 1.52, "Ca": 1.53, "Sn": 1.69, "S": -1.36}, "charges_of_unlike_sites_e": {"S1": -1.51, "S2": -1.3}, "mean_basin_volumes_Å3": {"Sr": 18.7, "Ca": 13.6, "Sn": 15.1, "S": 34.1}}, "structure": {"cell": {"a": 8.135, "c": 20.4}, "sites": [["Sr", "9d", 0.5, 0, 0.5], ["Ca", "9e", 0.5, 0, 0], ["Sn", "3a", 0, 0, 0], ["S", "6c", 0, 0, 0.2545], ["S", "18h", 0.1533, 0.8467, 0.0721]], "relaxed_in": "r²SCAN+rVV10", "starting_structure": "a calculated one from the Alexandria database"}, "ground_state": {"method": "r²SCAN+rVV10", "program": "our DFT code", "energy_above_hull_meV_per_atom": 38, "magnetic_order": "none"}, "run_times": {"this_property": ["Our DFT code, r²SCAN+rVV10 single point with Bader charges (15 atoms, 5×5×5 k-mesh): 26 s on 4 vCPUs (AMD EPYC)."]}}